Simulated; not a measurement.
{"formula": "Ca3Ni2Ga2", "space_group": "Pbcm", "property": "core-level shift in X-ray photoemission", "of": {"line": "Ni 2p", "reference": "NiAl, in space group 221"}, "method": {"name": "r²SCAN without spin–orbit coupling, with a core electron lifted to the Fermi level on one atom in a supercell of 56 atoms, and the valence electrons relaxed (ΔSCF). Our own script subtracts the reference crystal's result", "program": "VASP 6.6.1", "known_error": "In our tests on 43 lines of metals it missed the measured shifts by 0.3 eV on average, and Pd's and Pt's in intermetallics were about 0.6 too high."}, "notes": ["A positive shift is a higher binding energy than the reference's. The initial-state part is from the level's depth in the ground state, and the screening part is positive where the hole is screened less well than in the reference. Satellites, vibrations and surfaces are left out.", "The level's depth is from the crystal's own cell, and the screening part from two runs of the supercell with the same settings, with the hole and without. There the hole's atom is a species of its own, and the others may have softer PAW files.", "The reference was calculated at its measured structure."], "values": {"binding_energy_from_the_fermi_level_eV": 852.12, "binding_energy_shift_eV": -0.68, "initial_state_part_eV": -0.57, "screening_part_eV": -0.1, "counted_from": "the Fermi level", "reference_counted_from": "the Fermi level"}, "structure": {"cell": {"a": 5.71, "b": 7.862, "c": 13.069}, "sites": [["Ca", "4d", 0.1452, 0.2348, 0.25], ["Ca", "8e", 0.3582, 0.6085, 0.5988], ["Ni", "8e", 0.1231, 0.5261, 0.0873], ["Ga", "4c", 0.1129, 0.25, 0], ["Ga", "4d", 0.3233, 0.5826, 0.25]], "relaxed_in": "r²SCAN", "starting_structure": "a calculated one from the Alexandria database"}, "ground_state": {"method": "r²SCAN", "program": "our DFT code", "energy_above_hull_meV_per_atom": 0, "magnetic_order": "none"}, "run_times": {"this_property": ["VASP, r²SCAN ground state with its core levels, 2 runs: 33 s (2 atoms, 8,788 k-points) and 50 min (28 atoms, 150 k-points) on 16 vCPUs.", "VASP, r²SCAN ΔSCF core-level binding energy from a ground state and a core-hole run, 2 runs: 3.7 min (32 atoms, 4×4×4 k-mesh) and 41 min (56 atoms, 24 k-points) on 16 vCPUs.", "Together these used 25 vCPU-hours.", "Its runs, timed or not, include those on its reference."]}}